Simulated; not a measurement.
{"formula": "TlPuS2", "space_group": "P6_3/mmc", "property": "electric field gradients and quadrupole couplings", "method": {"name": "r²SCAN+rVV10", "program": "dft", "known_error": "In our tests on 74 crystals, none a known magnet or with a U, 83 quadrupole couplings lay typically 10% from the measured ones, but small ones can be far off, and in four salts with nearly degenerate d orbitals Fe's Mössbauer splittings were mostly 1.6 to 3 times too large."}, "notes": ["The gradients are for atoms at rest. Vzz is the tensor's principal value of largest size. A coupling is the size of eQVzz/h, for the isotope's tabulated quadrupole moment Q (Stone, IAEA, INDC(NDS)-0833, 2021).", "Spin–orbit coupling is left out, which can move the gradients at and beside Tl and Pu. In our tests it moved some heavy elements' by next to nothing, and Bi's in Bi₂Se₃ by over half.", "We haven't compared a gradient at Tl with measurement, so the known error doesn't cover it.", "The gradients are those of the magnetic state, whose order, uneven filling of the orbitals or slight distortion can give a site a gradient or an asymmetry that the structure's symmetry forbids. Where it makes a site's atoms differ, the largest is given. An NQR line leaves out the hyperfine field of that order, which would split it.", "The remaining notes are on the crystal's structure and ground state.", "A partly filled 5f shell has several states in r²SCAN, and a calculation can end in one that is up to 0.1 eV per atom above the lowest, with another gap and another ranking of the magnetic orders.", "r²SCAN puts the filled 5f levels of plutonium too high and the empty ones too low, so the real gap may be much wider than r²SCAN's.", "r²SCAN+rVV10 can choose the wrong magnetic order, or give one to a crystal that really has none."], "caution": "The crystal's structure or ground state is in some doubt; see the notes after the results.", "structure": {"cell": {"a": 4.104, "c": 14.766}, "sites": [["Tl", "2c", "1/3", "2/3", 0.25], ["Pu", "2a", 0, 0, 0], ["S", "4f", "1/3", "2/3", 0.6008]], "relaxed_in": "r²SCAN+rVV10", "starting_structure": "a calculated one from the Alexandria database"}, "values": {"sites": {"Tl": {"Vzz_1e21_V_per_m2": -6.63, "asymmetry": 0.01}, "Pu": {"Vzz_1e21_V_per_m2": null}, "S": {"Vzz_1e21_V_per_m2": 1.5, "asymmetry": 0.59, "Vzz_axis": "along c", "isotope": "33S", "quadrupole_coupling_size_MHz": 2.52, "highest_NQR_line_MHz": 1.33}}}, "ground_state": {"method": "r²SCAN+rVV10", "program": "dft", "energy_above_hull_meV_per_atom": 0, "magnetic_order": "antiferromagnetic", "kind_of_order_is_decided_in_this_method": false}, "notes_on_the_results": {"notes": ["In 10²¹ V/m², Vzz comes out as +16.8 (asymmetry 0.12) at Pu. That isn't given as a value, since the f shell may be partly filled, and this calculation can't be relied on for which of its orbitals are filled.", "By Löwdin's projections, S's p orbital along the axis of Vzz holds 1.50 electrons, and the two across it 1.54 each on average. These counts move charge from anions to cations, so they compare only between sites with like neighbours, and to about 0.03 electron. In our tests an imbalance of under 0.2 electron followed the gradient poorly.", "The remaining notes are on the crystal's structure and ground state.", "The ground state's moments on plutonium are the spins alone, without the orbital moments that spin–orbit coupling brings. The real moments on plutonium, and their order, may be quite different, or they may vanish.", "The magnetic order is undecided, since the lowest states are too close to rank with confidence.", "The gap depends on the order: in r²SCAN+rVV10 and on the same k-points, another state, with a net moment of 5.0 μB per formula unit, has a gap that is 0.13 eV narrower.", "A distortion to a lower symmetry strains the crystal by up to 0.7% and shifts atoms by up to 0.02 Å, which is averaged out in the structure that is given."]}, "run_times": {"this_property": ["r²SCAN+rVV10 single point with electric field gradients (32 atoms, 108 k-points, spin-polarised): 6.1 min on 16 vCPUs (Intel Xeon).", "r²SCAN+rVV10 single point (32 atoms, 108 k-points, spin-polarised): 10 min on 16 vCPUs (Intel Xeon).", "Together these used 4.4 vCPU-hours."]}}